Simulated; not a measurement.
{"material": "amorphous SiO₂/largely crystalline HfO₂ with an oxide layer of Po, at 3.6×10¹⁴ cations/cm²", "family": "thinner and thicker dipole layers between amorphous silica and largely crystalline hafnia", "design": {"dopant": "Po", "codopant": null, "share": 50, "cations": 4}, "added_cations_1e14_per_cm2": {"Po": 3.63}, "method": "Learned potentials made this structure. NEP89 quenched the two films, and PET-MAD relaxed them, and then, with every mass set to 25 u, melted the middle of the stack at 5000 K, held it at 3200 K for 4.5 ps, cooled it to 1400 K in 9 ps and then to 100 K, and relaxed it. r²SCAN at 500 eV (PAW, Γ point, dipole correction) then relaxed it for up to 12 steps, towards 0.12 eV/Å. Atoms tagged 0 stayed where the potentials put them, and those tagged 2 moved as one body. The undoped stacks' and crystalline oxides' values were calculated beforehand in the DFT code, with the same PAW files. A threshold shift is the vacuum step of a blank, which is the same stack with a layer of HfO₂, less this stack's. The blank's layer has as many cations as this one. What HSE06 adds to the blank is taken from a blank with eight. No cell was tested for whether bonds still join the silica to the hafnia.", "check_against_measurements": "At this dose the method failed its check. With La, Al and Y, mean shifts from the blank were 0.165 V off, where predicting no shift gives 0.166, though the three came out in the measured order. From the stack with no layer, which wasn't the check's zero, they were 0.05 V off. The measured values were interpolated or scaled from other doses, and the other elements and quantities are unchecked at this one. No measured shift was compared for Po.", "limits": "There is no silicon channel, gate metal or fixed charge, and the layer was put at the interface by hand. The potentials have no explicit long-range electrostatics. PET-MAD's energies favour large dipoles more than r²SCAN's do, so it probably exaggerates differences between layers. The slab's free faces can set its gap. The melt's height is fixed by an assumed volume for each oxide, which the added thickness mostly repeats.", "note": "This is one small glass. Its step scatters from glass to glass by 0.6 to 1.2 V, depending on the layer, so only the mean of many is a prediction. A state's shares are as the DFT code divides it among the atoms, and another division would give other shares.", "zero_of_the_shifts": "The blank only adds HfO₂ to HfO₂, which should shift nothing, yet its vacuum step lies 0.21 ± 0.05 V from that of the stack with no layer, for an unknown cause. So the zero of these shifts is unsure by about that much, and those from the blank were mostly more negative than the measured ones.", "threshold_shift_of_all_cells_V": {"mean": -0.795, "standard_error": 0.072, "cells": 125, "mean_from_the_stack_with_no_layer": -0.567}, "r2SCAN": {"vacuum_step_hafnia_less_silica_eV": -1.492, "slab_gap_eV": 3.655, "highest_filled_state_shares": {"O": 0.93, "Si": 0.0, "Hf": 0.03, "Po": 0.03}, "lowest_empty_state_shares": {"O": 0.44, "Si": 0.01, "Hf": 0.09, "Po": 0.46}, "threshold_shift_V": -0.3, "largest_force_left_eV_per_angstrom": 0.1, "dopants": {"Po": {"effective_coordination_number": 3.9, "oxygen_bond_angstrom": 2.086, "share_of_its_oxygens_on_Si": 0.12, "share_of_its_oxygens_on_Hf": 0.81}}, "Si_O_Si_bridges": 46, "oxygens_on_one_Si": 4, "O_O_bonds": 0}, "structure_from_the_learned_potentials": {"cell_angstrom": [10.5, 10.5, 28.0], "elements": "O Si O O O O O O O O O O O Si Si Si O O Si Si O O O O Si Si O Si Si O Si O Si O O O O Si O Si Si O O O Si O O O O O Si O O O O O O O Si O Si O Si O O Si Si Si Si O O O O Hf O O O Hf O O O Hf O O Hf O O Hf Hf O O Hf O O O O Hf O O O O Hf Hf O Hf O Hf Hf O Hf O O O Hf O O Hf O O Hf O O O Hf Hf O Hf O O O O Hf Hf O O Hf O O O O O Hf O O Po Po O Po O O O O O O O Po", "tags": "100110001110111100110010000011100110110001111101011010011110000111001100121121222111221122211111122121222221211212221121221121112212211221112221111111111111", "positions_angstrom": [[1.649, 6.167, 13.003], [8.002, 7.991, 6.012], [7.133, 3.147, 7.383], [7.874, 6.608, 9.477], [1.258, 5.389, 10.465], [8.863, 3.274, 5.475], [6.727, 7.056, 5.626], [1.797, 2.548, 8.462], [10.184, 7.078, 11.502], [4.86, 4.705, 12.851], [3.392, 6.645, 11.153], [3.029, 1.208, 6.548], [0.101, 9.721, 11.955], [5.989, 9.96, 11.779], [9.735, 3.205, 11.692], [3.001, 7.04, 12.736], [7.755, 9.486, 5.35], [6.931, 1.698, 5.126], [4.984, 4.282, 11.313], [3.229, 9.848, 11.896], [6.109, 5.636, 7.758], [7.339, 0.576, 7.487], [10.218, 3.291, 10.169], [2.779, 5.827, 8.364], [5.842, 5.8, 6.171], [6.678, 1.872, 8.254], [9.803, 2.257, 7.931], [6.895, 0.259, 5.928], [4.709, 9.086, 9.461], [3.926, 6.816, 14.034], [0.564, 5.801, 11.879], [10.271, 7.116, 8.143], [10.006, 3.238, 6.612], [2.223, 0.627, 12.004], [5.561, 2.766, 11.353], [5.298, 10.439, 5.93], [5.98, 5.268, 10.447], [7.0, 2.078, 11.28], [10.113, 4.796, 7.058], [2.876, 5.554, 6.764], [8.895, 7.682, 8.802], [7.325, 1.95, 9.707], [8.152, 3.023, 11.932], [5.86, 10.011, 10.137], [9.606, 8.569, 11.466], [3.184, 9.625, 15.626], [8.03, 8.326, 7.597], [3.64, 4.232, 10.382], [1.516, 6.285, 6.179], [8.404, 8.655, 12.51], [0.676, 0.645, 11.558], [4.183, 9.732, 8.096], [7.074, 0.653, 12.068], [0.881, 2.665, 5.963], [4.234, 6.1, 6.04], [9.22, 8.81, 9.908], [2.653, 8.631, 12.766], [3.397, 9.256, 10.404], [2.793, 5.575, 10.016], [3.01, 3.944, 6.571], [10.464, 6.344, 6.72], [6.355, 4.455, 5.356], [4.367, 0.51, 7.134], [10.179, 4.555, 12.413], [0.502, 0.85, 9.962], [6.289, 6.293, 9.232], [2.219, 2.569, 6.882], [7.271, 3.165, 5.77], [0.356, 2.229, 9.137], [5.302, 7.591, 9.243], [9.401, 7.14, 5.713], [5.075, 1.674, 8.036], [7.31, 6.932, 19.163], [9.14, 10.105, 22.446], [3.666, 9.885, 18.304], [0.538, 10.047, 18.562], [5.639, 8.641, 21.052], [8.706, 5.146, 15.504], [2.14, 0.864, 20.866], [2.14, 3.39, 21.054], [7.39, 0.898, 22.822], [9.225, 6.278, 18.719], [2.103, 7.166, 17.137], [6.802, 5.322, 14.939], [7.389, 7.523, 21.342], [3.888, 6.149, 22.813], [7.731, 2.968, 15.483], [3.904, 3.336, 17.682], [2.14, 10.106, 22.447], [3.891, 8.957, 22.873], [9.138, 0.859, 20.863], [7.288, 2.888, 17.443], [7.649, 1.929, 19.17], [5.815, 8.994, 17.044], [4.85, 6.461, 16.726], [10.284, 3.769, 15.575], [7.767, 8.68, 16.34], [3.89, 0.899, 22.817], [2.14, 8.64, 21.055], [5.628, 1.564, 17.228], [5.64, 6.116, 20.861], [2.044, 5.976, 18.703], [3.889, 2.274, 21.346], [9.139, 3.384, 21.057], [5.64, 4.858, 22.442], [7.386, 3.709, 22.872], [3.888, 7.525, 21.344], [0.275, 3.454, 17.551], [7.388, 8.957, 22.869], [4.85, 5.212, 14.825], [3.728, 2.029, 19.242], [0.391, 3.706, 22.872], [8.714, 4.444, 17.64], [5.64, 10.108, 22.446], [9.141, 8.636, 21.054], [0.387, 6.147, 22.822], [9.376, 0.544, 18.8], [0.263, 4.905, 18.912], [9.143, 6.108, 20.861], [2.16, 0.631, 18.8], [2.134, 6.113, 20.863], [3.89, 3.708, 22.872], [0.819, 0.703, 14.959], [3.722, 8.192, 16.971], [0.389, 7.519, 21.347], [3.94, 7.393, 19.098], [5.453, 6.053, 18.678], [2.375, 1.726, 17.035], [0.39, 8.956, 22.874], [7.389, 6.15, 22.814], [7.994, 9.767, 18.172], [2.139, 4.857, 22.445], [7.388, 2.272, 21.348], [0.339, 7.328, 19.257], [3.808, 4.865, 19.04], [0.39, 2.271, 21.346], [5.639, 3.391, 21.052], [8.572, 10.236, 15.467], [4.592, 0.029, 12.442], [0.471, 2.092, 19.161], [5.642, 0.865, 20.865], [9.14, 4.856, 22.446], [0.387, 0.896, 22.818], [5.896, 4.194, 17.893], [9.322, 1.579, 14.981], [5.759, 10.47, 18.523], [4.171, 3.583, 15.683], [2.763, 0.994, 15.124], [9.09, 6.403, 14.084], [5.921, 8.41, 12.151], [10.455, 1.882, 12.344], [6.815, 8.073, 14.743], [8.804, 6.939, 16.78], [2.09, 4.282, 17.387], [9.409, 1.763, 17.103], [7.292, 7.045, 13.11]]}, "structure_after_r2SCAN": {"cell_angstrom": [10.5, 10.5, 28.0], "elements": "O Si O O O O O O O O O O O Si Si Si O O Si Si O O O O Si Si O Si Si O Si O Si O O O O Si O Si Si O O O Si O O O O O Si O O O O O O O Si O Si O Si O O Si Si Si Si O O O O Hf O O O Hf O O O Hf O O Hf O O Hf Hf O O Hf O O O O Hf O O O O Hf Hf O Hf O Hf Hf O Hf O O O Hf O O Hf O O Hf O O O Hf Hf O Hf O O O O Hf Hf O O Hf O O O O O Hf O O Po Po O Po O O O O O O O Po", "tags": "100110001110111100110010000011100110110001111101011010011110000111001100121121222111221122211111122121222221211212221121221121112212211221112221111111111111", "positions_angstrom": [[1.572, 6.235, 12.978], [8.002, 7.991, 6.012], [7.133, 3.147, 7.383], [7.876, 6.594, 9.466], [1.247, 5.374, 10.455], [8.863, 3.274, 5.475], [6.727, 7.056, 5.626], [1.797, 2.548, 8.462], [10.033, 6.938, 11.458], [4.762, 4.675, 12.81], [3.365, 6.636, 11.15], [3.029, 1.208, 6.548], [0.136, 9.592, 11.909], [5.98, 9.98, 11.76], [9.755, 3.13, 11.701], [2.963, 7.042, 12.728], [7.755, 9.486, 5.35], [6.931, 1.698, 5.126], [4.955, 4.268, 11.283], [3.235, 9.849, 11.875], [6.109, 5.636, 7.758], [7.339, 0.576, 7.487], [10.243, 3.232, 10.184], [2.779, 5.827, 8.364], [5.842, 5.8, 6.171], [6.678, 1.872, 8.254], [9.803, 2.257, 7.931], [6.895, 0.259, 5.928], [4.723, 9.087, 9.451], [3.855, 6.77, 14.038], [0.528, 5.748, 11.864], [10.271, 7.116, 8.143], [10.006, 3.238, 6.612], [2.185, 0.594, 11.994], [5.565, 2.766, 11.341], [5.298, 10.439, 5.93], [5.966, 5.273, 10.452], [7.007, 2.091, 11.274], [10.113, 4.796, 7.058], [2.876, 5.554, 6.764], [8.895, 7.682, 8.802], [7.336, 1.955, 9.706], [8.158, 3.038, 11.932], [5.86, 10.037, 10.119], [9.565, 8.476, 11.484], [2.964, 9.462, 15.598], [8.03, 8.326, 7.597], [3.624, 4.219, 10.342], [1.516, 6.285, 6.179], [8.42, 8.587, 12.592], [0.644, 0.545, 11.515], [4.183, 9.732, 8.096], [7.079, 0.662, 12.068], [0.881, 2.665, 5.963], [4.234, 6.1, 6.04], [9.172, 8.791, 9.939], [2.68, 8.644, 12.767], [3.408, 9.249, 10.394], [2.777, 5.567, 10.005], [3.01, 3.944, 6.571], [10.464, 6.344, 6.72], [6.355, 4.455, 5.356], [4.367, 0.51, 7.134], [10.295, 4.428, 12.445], [0.499, 0.789, 9.923], [6.292, 6.289, 9.228], [2.219, 2.569, 6.882], [7.271, 3.165, 5.77], [0.362, 2.191, 9.125], [5.315, 7.594, 9.246], [9.401, 7.14, 5.713], [5.075, 1.674, 8.036], [7.103, 6.716, 19.077], [8.925, 9.86, 22.361], [3.418, 9.662, 18.263], [0.304, 9.815, 18.456], [5.425, 8.396, 20.968], [8.536, 4.954, 15.427], [1.925, 0.619, 20.781], [1.926, 3.144, 20.97], [7.175, 0.653, 22.737], [9.019, 6.028, 18.642], [1.931, 6.923, 17.044], [6.65, 5.111, 14.902], [7.174, 7.278, 21.258], [3.673, 5.904, 22.729], [7.526, 2.704, 15.387], [3.712, 3.121, 17.585], [1.925, 9.861, 22.362], [3.676, 8.712, 22.789], [8.923, 0.614, 20.778], [7.074, 2.662, 17.341], [7.395, 1.693, 19.077], [5.576, 8.812, 17.028], [4.695, 6.273, 16.668], [10.075, 3.524, 15.492], [7.517, 8.466, 16.384], [3.675, 0.654, 22.733], [1.925, 8.394, 20.97], [5.391, 1.369, 17.118], [5.426, 5.87, 20.776], [1.842, 5.743, 18.613], [3.675, 2.029, 21.262], [8.925, 3.139, 20.973], [5.425, 4.613, 22.358], [7.172, 3.464, 22.788], [3.673, 7.28, 21.259], [0.076, 3.217, 17.452], [7.174, 8.712, 22.784], [4.71, 5.099, 14.811], [3.552, 1.765, 19.145], [0.176, 3.461, 22.788], [8.503, 4.213, 17.552], [5.426, 9.862, 22.361], [8.926, 8.391, 20.97], [0.172, 5.902, 22.738], [9.152, 0.32, 18.723], [0.057, 4.663, 18.815], [8.928, 5.863, 20.777], [1.916, 0.412, 18.717], [1.919, 5.868, 20.779], [3.676, 3.463, 22.787], [0.584, 0.473, 14.904], [3.527, 7.996, 16.903], [0.174, 7.274, 21.263], [3.732, 7.161, 19.027], [5.251, 5.827, 18.614], [2.14, 1.523, 16.948], [0.176, 8.71, 22.789], [7.174, 5.905, 22.729], [7.724, 9.562, 18.194], [1.924, 4.612, 22.361], [7.174, 2.026, 21.263], [0.127, 7.084, 19.167], [3.61, 4.629, 18.955], [0.175, 2.026, 21.262], [5.425, 3.146, 20.967], [8.295, 10.029, 15.495], [4.585, 0.053, 12.421], [0.254, 1.861, 19.085], [5.428, 0.62, 20.78], [8.925, 4.611, 22.361], [0.173, 0.651, 22.733], [5.713, 3.985, 17.824], [9.072, 1.308, 14.914], [5.482, 10.335, 18.472], [3.98, 3.449, 15.604], [2.51, 0.786, 15.057], [8.944, 6.184, 13.996], [5.939, 8.433, 12.121], [10.368, 1.74, 12.313], [6.647, 7.863, 14.737], [8.605, 6.726, 16.718], [1.888, 4.053, 17.321], [9.19, 1.534, 17.032], [7.223, 6.989, 13.072]]}, "run_times": ["melt and quench of 2 cells with the learned potential PET-MAD, 64 runs (156 atoms): 1,996 to 5,693 s each on 4 vCPUs (AMD EPYC, Intel Xeon).", "r²SCAN relaxation, 128 runs (156 atoms): 351 to 2,498 s each on 16 vCPUs (AMD EPYC, Intel Xeon).", "HSE06 single point, 4 runs (156 atoms): 860 to 1,402 s each on 16 vCPUs (AMD EPYC, Intel Xeon)."]}